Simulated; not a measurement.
{"formula": "Na3Tl3ZnBr8", "space_group": "R-3m", "property": "orbital make-up of the electronic states", "method": {"name": "r²SCAN+rVV10, with Löwdin's projections of the states", "program": "our DFT code", "known_error": "In our tests on 61 crystals, our DFT code and VASP agreed within 0.05 eV on a centre and 1 point on a share nine times in ten, but another choice of orbitals often changes a share by 10 to 60% of itself, and typically moves a centre by 0.1 eV, or by 0.3 for an early metal's d and 0.7 for a metal's p."}, "notes": ["Our DFT code projects the states on free atoms' orbitals, made orthogonal by Löwdin's method, and our own script averages over energy, so counts and shares are approximate.", "A shell's centre is the mean energy of the middle 80% of its filled states, over all its element's atoms, and its marks are the means around their 10% and 90% points. Its count includes its share of the bonds, so a formally empty shell has one too.", "In our tests against measurement (in arXiv:1505.05245 and arXiv:2007.11150), r²SCAN put the d states of Zn and Cd 1.6 to 3.2 eV too high.", "Energies are from the valence-band top, and states are counted down to −17 eV. A shell may have gaps between its marks, so its centre is a mean and needn't be a level. Weight in a distant band can pull a mark far out, and the centre too.", "The shares of the highest filled and the lowest empty state are means over any states that are degenerate with them. Those within 0.3 eV can differ, since a flatter band nearby can outweigh that state.", "The rest of the states lies in shells that aren't named, such as most elements' outer s, or in no orbital, as between the atoms. Most metals' empty p shells aren't projected on, so their neighbours' counts and shares take in part of that weight.", "These states are calculated without spin–orbit coupling, which would split Br 4p and Tl 6p.", "The remaining notes are on the crystal's structure and ground state.", "Without spin–orbit coupling, the gap in r²SCAN+rVV10 of a halide of Tl or Pb is typically about 10% too narrow.", "With spin–orbit coupling a gap in r²SCAN+rVV10 is usually too narrow, so it needn't be nearer the real one than the gap without."], "structure": {"cell": {"a": 8.392, "c": 23.042}, "sites": [["Na", "9d", 0.5, 0, 0.5], ["Tl", "9e", 0.5, 0, 0], ["Zn", "3b", 0, 0, 0.5], ["Br", "6c", 0, 0, 0.2377], ["Br", "18h", 0.1508, 0.8492, 0.5653]], "relaxed_in": "r²SCAN+rVV10", "starting_structure": "a calculated one from the Alexandria database"}, "values": {"filled_shells": {"Tl 6s": {"electrons_per_atom": 1.9, "centre_eV": -3.7, "lower_mark_eV": -5.0, "upper_mark_eV": -0.5}, "Tl 6p": {"electrons_per_atom": 0.8, "centre_eV": null, "lower_mark_eV": null, "upper_mark_eV": -1.5}, "Zn 3d": {"electrons_per_atom": 10.0, "centre_eV": -6.02, "lower_mark_eV": -6.1, "upper_mark_eV": -5.9}, "Br 4p": {"electrons_per_atom": 5.6, "centre_eV": -1.86, "lower_mark_eV": -3.5, "upper_mark_eV": -0.9}}, "shares_within_0.3_eV_of_the_valence_band_top_percent": {"Br 4p": 75, "Tl 6s": 23, "the rest": 1}, "shares_within_0.3_eV_of_the_conduction_band_bottom_percent": {"Tl 6p": 60, "Br 4p": 16, "Tl 6s": 1, "the rest": 23}, "shares_of_the_highest_filled_state_percent": {"Br 4p": 76, "Tl 6s": 23}, "shares_of_the_lowest_empty_state_percent": {"Tl 6p": 73, "Br 4p": 15, "the rest": 11}}, "ground_state": {"method": "r²SCAN+rVV10", "program": "our DFT code", "energy_above_hull_meV_per_atom": 63, "magnetic_order": "none"}, "notes_on_the_results": {"notes": ["Part of Tl 6p lies far down, among the s bands, which pull its lower mark down to −14.1 eV, and can pull its centre too, which comes out at −4.36 eV, so neither is given as a value."]}, "run_times": {"this_property": ["Our DFT code, r²SCAN+rVV10 single point with density of states (15 atoms, 4×4×4 k-mesh, 8×8×8 k-mesh for the density of states): 25 s on 16 vCPUs (Intel Xeon)."]}}